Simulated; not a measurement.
{"formula": "TiVIr2", "space_group": "Cmcm", "property": "plasma frequency and Fermi velocity", "method": {"name": "r²SCAN", "program": "The DFT code and BoltzTraP2 26.3.1", "known_error": "In our tests on 28 metals, its plasma frequencies missed the measured ones by 13% in the median and were mostly too high, most of all in the magnets Fe and FeSn, at 1.7 and 2.6 times the measured."}, "notes": ["BoltzTraP2 interpolated the bands from 694 irreducible k-points. The sums over the Fermi surface are at 300 K, without spin–orbit coupling. The plasma frequency is Drude's, unscreened. All electrons are taken to have one mean free path λ, which isn't calculated. Correlations that make electrons heavier are left out.", "These are the figures of the magnetic order that is given, and can change much with that order.", "The remaining notes are on the crystal's structure and ground state.", "A non-collinear magnetic order, of which none was calculated, may be lower.", "r²SCAN can give a metal moments that are too large, or that the real one lacks, and can choose the wrong order."], "caution": "The crystal's structure or ground state is in some doubt; see the notes after the results.", "structure": {"cell": {"a": 6.966, "b": 7.953, "c": 4.136}, "sites": [["Ti", "4c", 0, 0.1527, 0.25], ["V", "4c", 0, 0.5933, 0.25], ["Ir", "8g", 0.2254, 0.8763, 0.25]], "relaxed_in": "r²SCAN", "starting_structure": "a calculated one, made by putting other elements into a structure from the Materials Project or the Crystallography Open Database and relaxing it with the learned potential PET-OMat"}, "values": {"plasma_frequency_eV": 2.84, "rms_fermi_velocity_1e5_m_per_s": 2.86, "resistivity_times_mean_free_path_1e-16_ohm_m2": 19.4, "lowest_plasma_frequency_eV": 2.66, "highest_plasma_frequency_eV": 3.04, "resistivity_times_mean_free_path_along_best_axis_1e-16_ohm_m2": 17.3, "resistivity_times_mean_free_path_along_worst_axis_1e-16_ohm_m2": 21.1}, "ground_state": {"method": "r²SCAN", "program": "dft", "energy_above_hull_meV_per_atom": 0, "magnetic_order": "antiferromagnetic"}, "notes_on_the_results": {"notes": ["The plasma frequency is 3.04 eV along b, 2.82 along c and 2.66 along a, with a root mean square of 2.84. On their own k-mesh, these sums have 0.54 states per eV and atom at the Fermi level.", "The resistivity times λ is 17.3 × 10⁻¹⁶ Ω m² along b, 20.1 along c and 21.1 along a, with a harmonic mean of 19.4.", "The remaining notes are on the crystal's structure and ground state.", "In its magnetic order, a distortion strains the crystal by up to 0.5% and shifts atoms by up to 0.02 Å, which is averaged out in the structure that is given."]}, "run_times": {"this_property": ["r²SCAN single point with band energies, 6 runs (16 atoms, 384 k-points, spin-polarised): from 42 s (bands at 95 k-points) to 76 s (bands at 320 k-points) on 16 vCPUs (AMD EPYC), summing to 6.3 min.", "BoltzTraP2, band interpolation and Boltzmann transport, 3 runs (16 atoms): from 5 s (18 bands, 95 irreducible k-points) to 9 s (22 bands, 694 irreducible k-points) on 4 vCPUs (AMD EPYC), summing to 20 s.", "Together these used 1.7 vCPU-hours."]}}